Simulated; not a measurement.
{"formula": "Y2SiCl2", "space_group": "P-3m1", "property": "orbital make-up of the electronic states", "method": {"name": "r²SCAN+rVV10, with Löwdin's projections of the states", "program": "our DFT code", "known_error": "In our tests on 61 crystals, our DFT code and VASP agreed within 0.05 eV on a centre and 1 point on a share nine times in ten, but another choice of orbitals often changes a share by 10 to 60% of itself, and typically moves a centre by 0.1 eV, or by 0.3 for an early metal's d and 0.7 for a metal's p."}, "notes": ["Our DFT code projects the states on free atoms' orbitals, made orthogonal by Löwdin's method, and our own script averages over energy, so counts and shares are approximate.", "A shell's centre is the mean energy of the middle 80% of its filled states, over all its element's atoms, and its marks are the means around their 10% and 90% points. Its count includes its share of the bonds, so a formally empty shell has one too.", "Energies are from the valence-band top, and states are counted down to −17 eV. A shell may have gaps between its marks, so its centre is a mean and needn't be a level. Weight in a distant band can pull a mark far out, and the centre too.", "The shares of the highest filled and the lowest empty state are means over any states that are degenerate with them. Those within 0.3 eV can differ, since a flatter band nearby can outweigh that state.", "The rest of the states lies in shells that aren't named, such as most elements' outer s, or in no orbital, as between the atoms. Most metals' empty p shells aren't projected on, so their neighbours' counts and shares take in part of that weight.", "The d shell of Y is wide enough to take in part of the neighbours' states, so its weight in the filled states can be too high."], "caution": "The crystal's structure or ground state is in some doubt; see the notes after the results.", "values": {"filled_shells": {"Y 4d": {"electrons_per_atom": 1.7, "centre_eV": -2.79, "lower_mark_eV": -6.4, "upper_mark_eV": -0.6}, "Si 3p": {"electrons_per_atom": 3.3, "centre_eV": -1.42, "lower_mark_eV": -2.5, "upper_mark_eV": -0.5}, "Cl 3p": {"electrons_per_atom": 5.4, "centre_eV": -5.22, "lower_mark_eV": -5.9, "upper_mark_eV": -4.6}}, "shares_within_0.3_eV_of_the_valence_band_top_percent": {"Si 3p": 48, "Y 4d": 45, "Cl 3p": 5, "the rest": 1}, "shares_within_0.3_eV_of_the_conduction_band_bottom_percent": {"Y 4d": 87, "Cl 3p": 6, "Si 3p": 3, "the rest": 4}, "shares_of_the_highest_filled_state_percent": {"Si 3p": 49, "Y 4d": 42, "Cl 3p": 8, "the rest": 1}, "shares_of_the_lowest_empty_state_percent": {"Y 4d": 91, "Cl 3p": 4, "the rest": 4}}, "structure": {"cell": {"a": 4.048, "c": 9.184}, "sites": [["Y", "2d", "1/3", "2/3", 0.1759], ["Si", "1a", 0, 0, 0], ["Cl", "2d", "1/3", "2/3", 0.6546]], "relaxed_in": "r²SCAN+rVV10", "starting_structure": "a calculated one from the Open Quantum Materials Database"}, "ground_state": {"method": "r²SCAN+rVV10", "program": "our DFT code", "energy_above_hull_meV_per_atom": 0, "magnetic_order": "none"}, "notes_on_the_results": {"notes": ["The remaining notes are on the crystal's structure and ground state.", "In r²SCAN+rVV10, a gap as narrow as this crystal's is often half the real one, or less."]}, "run_times": {"this_property": ["Our DFT code, r²SCAN+rVV10 single point with density of states (5 atoms, 256 k-points, 1,536-point k-mesh for the density of states): 8 s on 16 vCPUs (Intel Xeon)."]}}